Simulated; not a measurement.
{"step": "Al(N(CH3)2)3* → Al(N(CH3)2)2* + N(CH3)2*", "face": "Ni₂Al₃(10-11)", "about": "Part of a network of reactions for the thermal atomic layer deposition of Ni2Al3 on itself. The slab was cut from the crystal at rev-vdW-DF2's lattice (a = 4.023, c = 4.895 Å), and is 8.5 Å thick, with its lowest 56% of atoms held and Al outermost. In rev-vdW-DF2 it had the lowest surface energy of 27 endings of 9 low-index faces that aren't polar, each in its smallest cell, at chemical potentials midway between those of the film's equilibria with its two neighbouring solids. In rev-vdW-DF2's tests of this slab with Cl, CO and an adatom, a finer k-mesh than the energies' moved an energy of adsorption by up to 0.01 eV (0.9%), a wider cell (where the site was the same) by 0.01 eV (0.9%), and more held layers by 0.04 eV (2.9%), where the percentages are of those energies' mean size.", "method": "Plane-wave PAW DFT in our DFT code. rev-vdW-DF2 made the structures and vibrations, from starts that learned potentials proposed, and r²SCAN+rVV10, optB88-vdW and RPBE are single points on those structures. optB88-vdW is close kin to rev-vdW-DF2, so their agreement shows little, and RPBE has no dispersion, so it binds large fragments too weakly. A star marks what is adsorbed. Each fragment is alone in its cell on a clean face, where a film that grows is crowded and rough. Energies are electronic, with no zero-point energy unless they say so. The slab is Al96Ni48, with its lowest 80 atoms held, in a cell of 1.93 nm² by 27.5 Å, with a dipole correction. Its k-mesh is 2×2 shifted for structures and 3×3 for energies, which are extrapolated from a Gaussian smearing of 0.2 eV. Each energy had a search for lower electronic states. rev-vdW-DF2's also tested for a magnet, and the other methods have spin only where it found one. Wavenumbers are with the slab held still, so by the reduced mass the stretch of a bond to one of its atoms is too low, by up to about half where that atom is much the lighter. Reactants and products are each at their lowest found, and apart, from runs that aren't among those timed here. For a metal complex that any cycle doses, a whole silane, H2, O2, O3 and N2O, that is only among the forms in which it lands from the gas. Free molecules and solids were relaxed in rev-vdW-DF2 too, in cells and meshes of their own, and each method has one cutoff for them and the slab. Atoms count as bonded within 1.22 times the sum of their covalent radii plus 0.1 Å, and hollows of different stacking aren't told apart.", "search": "The learned potential PET-MAD began 18 scans and 40 guesses with the bonds half made, and refined the lowest, which it also tried at 24 other places. Another learned potential climbed from 32 copies of the lowest tops. DFT tried 3 of the lowest paths, and a lower one may exist. Moves between sites and conformers are taken to be faster than the step. One calculator jumped between all these structures, which is the likely cause of any warning on its trajectory's energy.", "known_errors": ["Against 15 barriers of small molecules on Ru, Rh, Ir and NiAl, derived from measurements (three are those of functionals that match molecular beams, one of them RPBE), the mean absolute error was 0.41 eV (46% of the mean size) in rev-vdW-DF2, 0.50 (55%) in r²SCAN+rVV10, 0.35 (39%) in optB88-vdW and 0.16 (18%) in RPBE. On average rev-vdW-DF2 put the 7 from the gas 0.56 eV (77%) too low, the 5 splittings on the surface 0.29 eV (31%) too low and the 3 recombinations 0.28 eV (22%) too high. In rev-vdW-DF2, 29 differences between them of over 0.2 eV (0.87 on average) were 58% off, and 86% had the right sign. So rev-vdW-DF2 missed our pass mark (0.2 eV and 25%, with differences under 50% off and 85% right in sign). RPBE met it. Trends between faces are barely tested. No measured case had a halogen, a precursor or a large ligand, or was on Mo or a silicide.", "In all 26 whole reactions that were checked against tabulated enthalpies (of metal halides, carbonyls and RuO₄), all four methods put the way from the gaseous precursor to the film too far uphill, by a mean 1.6 to 1.9 eV a molecule (47% to 57% of the mean size). Their spread doesn't show this error, and how it's shared among the steps is unknown.", "A random 162 steps were searched again on PET-MAD alone, about three times as hard and from another seed. In rev-vdW-DF2 its top was over 0.1 eV lower (about 14% of a typical barrier) in 24, and that much higher in 11. Only 10 of the lower ones were converged saddles that lead to the products, and those were at most 0.5 eV lower.", "As a test of the program alone, VASP made r²SCAN+rVV10 single points on the same structures for 1099 steps of smaller fragments without spin. Its barriers differed from our DFT code's by a mean 0.004 eV (0.6% of their mean size), and by at most 0.03."], "outcome": "The top is a saddle that was converged on DFT's forces, with a negative curvature along its mode. DFT relaxations from its two sides gave the structures before and after it. Those could stop at 0.05 eV/Å, so either may be a shelf and no true minimum.", "top_above_the_reactants_eV": {"rev-vdW-DF2": 0.89, "r²SCAN+rVV10": 0.87, "optB88-vdW": 0.94, "RPBE": 0.92, "range": "0.07 eV, 8% of their mean size (0.07 eV without RPBE)"}, "top_above_the_free_molecule_eV": {"rev-vdW-DF2": -2.27, "r²SCAN+rVV10": -2.46, "optB88-vdW": -2.33, "RPBE": -0.65, "range": "1.81 eV, 94% of their mean size (0.19 eV without RPBE)", "signs": "agree"}, "reaction_energy_eV": {"rev-vdW-DF2": -0.27, "r²SCAN+rVV10": -0.32, "optB88-vdW": -0.15, "RPBE": -0.21, "range": "0.17 eV, 72% of their mean size (0.17 eV without RPBE)", "signs": "agree"}, "rates": {"about": "By transition-state theory, at kT/h over the highest in free energy of the top and the two sides, with no tunnelling, diffusion or count of equivalent paths. Where two fragments meet, a constant is per site, and is to be multiplied by both coverages. The adsorbate's atoms vibrate harmonically on a rigid slab, with imaginary modes and those under 50 cm⁻¹ raised to that, which understates the entropy of what is loosely bound.", "°C": [200, 300, 400], "forward": {"rev-vdW-DF2_zero_point_change_to_the_top_eV": -0.06, "rev-vdW-DF2_prefactor_over_the_top_at_300_°C_per_s": "1.1e+13", "log10_rate_constant_per_s": {"rev-vdW-DF2": [4.2, 5.8, 6.9], "r²SCAN+rVV10": [4.5, 6.0, 7.1], "optB88-vdW": [3.7, 5.4, 6.5], "RPBE": [3.9, 5.5, 6.7], "range": [0.8, 0.6, 0.6], "range_without_RPBE": [0.8, 0.6, 0.6]}}, "backward": {"rev-vdW-DF2_zero_point_change_to_the_top_eV": -0.08, "rev-vdW-DF2_prefactor_over_the_top_at_300_°C_per_s": "1.0e+14", "log10_rate_constant_per_s": {"rev-vdW-DF2": [2.4, 4.5, 6.0], "r²SCAN+rVV10": [2.1, 4.3, 5.8], "optB88-vdW": [3.1, 5.1, 6.5], "RPBE": [2.7, 4.8, 6.2], "range": [1.0, 0.8, 0.7], "range_without_RPBE": [1.0, 0.8, 0.7]}}, "from_the_gas": {"about": "Of an ideal gas that is trapped at every collision, and then either leaves or takes this step, on 15 sites a nm².", "collisions_per_site_and_s_at_10_Pa": [6400.0, 5800.0, 5400.0], "log10_chance_per_collision": {"rev-vdW-DF2": [0.0, 0.0, 0.0], "r²SCAN+rVV10": [0.0, 0.0, 0.0], "optB88-vdW": [0.0, 0.0, 0.0], "RPBE": [-0.1, -0.6, -1.2], "range": [0.1, 0.6, 1.2], "range_without_RPBE": [0.0, 0.0, 0.0]}}}, "in_rev-vdW-DF2": {"apart": {"Al(N(CH3)2)3*": "Al to 3 Al; N to 1 Al (×2)", "Al(N(CH3)2)2*": "Al to 3 Al and 1 Ni; N to 1 Al (×2)", "N(CH3)2*": "N to 2 Al"}, "along_the_path": {"before": {"eV_against_the_top_on_the_structures_mesh": -0.65, "parting_Al1–N15_Å": 2.02, "bonded": "Al to 3 Al; N to 1 Al (×2)"}, "top": {"eV_against_the_top_on_the_structures_mesh": 0.0, "parting_Al1–N15_Å": 2.92, "bonded": "Al to 4 Al; N to 1 Al (×2)"}, "after": {"eV_against_the_top_on_the_structures_mesh": -0.58, "parting_Al1–N15_Å": 3.63, "bonded": "Al to 4 Al; N to 1 Al; N to 2 Al"}}, "at_the_top": {"bonds_to_the_slab_Å": {"Al1–Al(s)": [2.68, 2.75, 2.81, 2.93], "N6–Al(s)": [1.97], "N15–Al(s)": [1.88]}, "own_bonds_Å": {"Al1–N6": 2.02, "C2–N6": 1.47, "N6–C7": 1.48, "C11–N15": 1.46, "N15–C16": 1.45, "Al1–N24": 1.82, "C20–N24": 1.45, "N24–C25": 1.45}, "bader_charge_e": -1.18, "bader_charges_e": {"Al1": 1.41, "C2": 0.29, "N6": -1.5, "C7": 0.28, "C11": 0.32, "N15": -1.39, "C16": 0.33, "C20": 0.36, "N24": -1.38, "C25": 0.36}, "work_function_eV": {"clean": 3.88, "with_it": 3.66}, "largest_move_of_a_slab_atom_Å": 0.49, "wavenumbers_cm-1": "90i 47 68 80 87 90 95 130 148 157 170 184 195 211 227 233 247 252 261 266 274 282 286 291 333 366 450 488 499 605 893 937 967 1018 1032 1054 1057 1063 1078 1098 1102 1115 1123 1130 1160 1203 1216 1246 1369 1370 1392 1393 1394 1397 1409 1412 1414 1418 1420 1430 1432 1434 1450 1451 1454 1469 2805 2811 2829 2835 2837 2843 2844 2860 2888 2906 2932 2937 2940 2955 2966 2969 2974 2980", "structure_Å": "Al1 0.00 0.00 2.11; C2 2.91 -0.32 2.71; H3 3.85 -0.87 2.50; H4 2.80 -0.27 3.81; H5 3.00 0.70 2.32; N6 1.75 -1.00 2.11; C7 1.60 -2.32 2.76; H8 1.42 -2.19 3.84; H9 2.50 -2.94 2.62; H10 0.73 -2.85 2.33; C11 -1.35 2.98 2.82; H12 -1.95 3.88 3.05; H13 -1.04 2.53 3.78; H14 -0.43 3.29 2.29; N15 -2.11 2.02 2.03; C16 -3.26 1.58 2.78; H17 -4.02 2.39 2.89; H18 -2.97 1.25 3.80; H19 -3.76 0.72 2.30; C20 -1.58 -1.03 4.27; H21 -2.16 -1.41 3.41; H22 -2.30 -0.55 4.97; H23 -1.17 -1.92 4.81; N24 -0.54 -0.12 3.84; C25 0.21 0.41 4.96; H26 0.71 -0.39 5.55; H27 -0.45 0.95 5.68; H28 0.98 1.12 4.63; Al(s) -1.13 -1.36 0.09; Al(s) 0.96 1.72 0.10; Al(s) -1.80 1.42 0.28; Al(s) 1.65 -0.98 0.14"}}, "notes": ["Whatever has over nine atoms other than H is in a wider cell than the rest. Each energy is taken against its own cell's clean slab."], "run_times": ["a search for a fragment's poses with the learned potential PET-MAD (172 atoms): 3,149 s on 16 vCPUs (AMD EPYC).", "a search for a step's saddles with the learned potential PET-MAD (172 atoms): 1,644 s on 16 vCPUs (Intel Xeon).", "rev-vdW-DF2 search for a saddle and its ends in our DFT code, with the learned potential PET-MAD choosing the steps (172 atoms): 1,499 s on 16 vCPUs (AMD EPYC).", "rev-vdW-DF2 relaxation of a slab in our DFT code (144 atoms): 128 s on 16 vCPUs (Intel Xeon).", "rev-vdW-DF2 single point on a slab in our DFT code, with a search for lower electronic states, 2 runs (144 atoms): 99 to 707 s each on 16 vCPUs (AMD EPYC, Intel Xeon).", "r²SCAN+rVV10 single point on a slab in our DFT code, with a search for lower electronic states, 2 runs (144 to 172 atoms): 342 to 380 s each on 16 vCPUs (Intel Xeon).", "optB88-vdW single point on a slab in our DFT code, with a search for lower electronic states, 2 runs (144 to 172 atoms): 102 to 131 s each on 16 vCPUs (AMD EPYC).", "RPBE single point on a slab in our DFT code, with a search for lower electronic states, 2 runs (144 to 172 atoms): 76 to 283 s each on 16 vCPUs (AMD EPYC, Intel Xeon).", "searches for saddles and their ends with a learned potential, and not DFT (172 atoms): 25 s on one shared H100.", "a run of our DFT code that needed more memory (172 atoms): 606 s on 16 vCPUs (Intel Xeon).", "rev-vdW-DF2 single point on a slab in our DFT code, with a search for lower electronic states (172 atoms): 296 s on 32 vCPUs (AMD EPYC).", "rev-vdW-DF2 force constants of an adsorbate by finite differences in our DFT code, 5 runs (172 atoms): 1,029 to 4,380 s each on 16 vCPUs (AMD EPYC, Intel Xeon)."]}